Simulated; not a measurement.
{"layers_of": "Cl", "formula": "Cl", "series": "Only the coverage changes.", "face": "Mo₃Si(110)", "about": "Part of a network of reactions for the thermal atomic layer deposition of Mo3Si on itself. The slab was cut from the crystal at rev-vdW-DF2's lattice (a = 4.891 Å), and is 6.7 Å thick, with its lowest 44% of atoms held and Si outermost. In rev-vdW-DF2 it had the lowest surface energy of 15 endings of 5 low-index faces that aren't polar, each in its smallest cell, at chemical potentials midway between those of the film's equilibria with its two neighbouring solids. In rev-vdW-DF2's tests of this slab with Cl, CO and an adatom, a finer k-mesh than the energies' moved an energy of adsorption by up to 0.008 eV (0.5%), a wider cell (where the site was the same) by 0.005 eV (0.3%), and more held layers by 0.05 eV (3.1%), where the percentages are of those energies' mean size.", "method": "Plane-wave PAW DFT in our DFT code. rev-vdW-DF2 made the structures and vibrations, from starts that learned potentials proposed, and r²SCAN+rVV10, optB88-vdW and RPBE are single points on those structures. optB88-vdW is close kin to rev-vdW-DF2, so their agreement shows little. RPBE has no dispersion, so it binds large fragments too weakly, to the slab and to each other. A star marks what is adsorbed. Energies are electronic, with no zero-point energy unless they say so. PET-MAD ran with D3 dispersion. The slab is Mo48Si24, with its lowest 32 atoms held, in a cell of 1.35 nm² by 22.5 Å, with a dipole correction. Its k-mesh is 2×2 shifted for structures and 3×3 shifted for energies, which are extrapolated from a Gaussian smearing of 0.2 eV. Each energy had a search for lower electronic states. rev-vdW-DF2's also tested for a magnet, and the other methods have spin only where it found one. Each layer is the lowest that was found with every copy whole and touching the slab, and with no atom of the slab over about 1.8 Å from its site. It has to repeat with the cell, so an order that doesn't fit is missed. Copies may not come within bonding distance, of about 1.25 single bonds, except by metal, Si or B atoms, or as bare P. Nothing here tests a layer against breaking up, or against a compound of the film.", "known_errors": ["Against 9 binding energies of H, O and small molecules on Ru, Rh and Ir, derived from measurements, the mean absolute error was 0.33 eV (29% of the mean size) in rev-vdW-DF2, 0.49 (43%) in r²SCAN+rVV10, 0.33 (29%) in optB88-vdW and 0.29 (25%) in RPBE. In rev-vdW-DF2, all of them were too strong. RPBE's error is mostly that of NH₃ and two alkanes, which it binds too weakly or not at all. In rev-vdW-DF2, 7 differences between them of over 0.2 eV (0.61 on average) were 25% off, and 100% had the right sign. So rev-vdW-DF2 missed our pass mark (0.2 eV and 25%, with differences under 50% off and 85% right in sign). Trends between faces are barely tested. No measured case had a halogen, a precursor or a large ligand, or was on Mo or a compound.", "Against the 7 densest layers seen in vacuum on Ru and Rh, the mean absolute error was 0.10 of a layer (17% of the mean size) in rev-vdW-DF2, 0.14 (23%) in r²SCAN+rVV10, 0.10 (17%) in optB88-vdW and 0.08 (14%) in RPBE. Ours end where one more molecule binds by under 30 kT, partly at assumed temperatures, and Cl's and Br's were 56% and 31% too dense in rev-vdW-DF2, though slow sticking may limit the measured ones. Against 2 measured falls of binding with coverage on Ru, the mean absolute error was 0.18 eV (41% of the mean size) in rev-vdW-DF2, 0.15 (34%) in r²SCAN+rVV10, 0.18 (40%) in optB88-vdW and 0.07 (16%) in RPBE. So rev-vdW-DF2 met our pass mark (20% in the layers, and 0.2 eV and 50% in the falls). No measured case was of a large ligand, or on Mo or a compound.", "For 42 random fragments and faces, a search twice as long from another seed differed by 0.010 eV a copy on average over 216 counts (4% of their mean change with coverage), and 0.24 at worst, where no atom of the slab had moved by over 0.8 Å. Where one had, it was 0.037 eV a copy on average over 69 counts (11% of their mean change with coverage), and 0.23 at worst.", "In 54 random cases with no spin in the narrower cells, VASP's r²SCAN+rVV10 gave the changes in a copy's mean energy with coverage within 0.011 eV of this program's on average (2.4% of their mean size), and 0.05 eV at worst."], "search": "At each count the learned potential PET-MAD began 64 to 80 relaxations, of ordered and random arrangements and of changes to the lowest. Another learned potential also ranked the lowest, with short anneals. DFT relaxed up to 4 of each count, and a lower one may exist.", "reaction": "½ Cl2(g) → Cl*", "how_to_read": "A further copy's energy is the mean for those added since the row before. Structures have z from the clean slab's highest atom. Only the last listed copy vibrates, with everything else still, and it needn't be a typical one.", "clean_face_in_rev-vdW-DF2": {"sides_Å": [[11.98, 0.0], [-3.99, 11.3]], "repeats_of_its_smallest_cell": 4, "work_function_eV": 4.7, "highest_atoms_Å": "Mo 9.42 0.62 -2.37; Mo 5.43 3.44 -2.37; Mo -2.56 9.09 -2.37; Mo 1.44 6.27 -2.37; Mo 6.55 0.79 -2.37; Mo 2.56 3.61 -2.37; Mo 6.55 9.26 -2.37; Mo -1.44 6.44 -2.37; Mo 3.99 7.77 -1.53; Mo 0.00 10.59 -1.53; Mo 7.99 4.94 -1.53; Mo 0.00 2.12 -1.53; Mo 2.00 9.18 -1.52; Mo 2.00 0.71 -1.53; Mo 5.99 6.35 -1.53; Mo 9.98 3.53 -1.53; Mo 4.45 10.52 -0.58; Mo 4.45 2.05 -0.58; Mo 8.44 7.70 -0.58; Mo 0.45 4.88 -0.58; Mo 7.53 2.18 -0.58; Mo 3.54 5.01 -0.58; Mo 7.53 10.66 -0.58; Mo -0.45 7.83 -0.58; Si 6.04 0.06 0.00; Si 2.04 2.89 0.00; Si 6.04 8.54 0.00; Si -1.95 5.71 0.00; Si 1.95 7.00 0.00; Si -2.04 9.82 0.00; Si 5.94 4.17 0.00; Si 9.94 1.35 0.00"}, "layers": [{"copies": 1, "per_nm²": 0.7, "each_further_copy_eV": {"rev-vdW-DF2": -1.93, "r²SCAN+rVV10": -2.04, "optB88-vdW": -1.95, "RPBE": -1.58, "range": "0.46 eV, 25% of their mean size (0.11 eV without RPBE)", "signs": "agree"}, "in_rev-vdW-DF2": {"copies_by_their_bonds": {"Cl to 1 Mo and 1 Si": 1}, "bonds_to_the_slab_Å": {"Cl–Mo": "2.68", "Cl–Si": "2.25"}, "mean_bader_charge_e": -0.67, "work_function_eV": 4.84, "largest_move_of_a_slab_atom_Å": 0.07, "the_last_copy's_wavenumbers_cm-1": "87 99 233", "structure_Å": "Cl 0.85 7.82 1.80"}}, {"copies": 4, "per_nm²": 3.0, "each_further_copy_eV": {"rev-vdW-DF2": -1.96, "r²SCAN+rVV10": -2.09, "optB88-vdW": -1.97, "RPBE": -1.57, "range": "0.52 eV, 27% of their mean size (0.13 eV without RPBE)", "signs": "agree"}, "mean_of_all_copies_eV": {"rev-vdW-DF2": -1.95, "r²SCAN+rVV10": -2.08, "optB88-vdW": -1.97, "RPBE": -1.57}, "in_rev-vdW-DF2": {"copies_by_their_bonds": {"Cl to 1 Mo and 1 Si": 4}, "bonds_to_the_slab_Å": {"Cl–Mo": "2.64 to 2.66", "Cl–Si": "2.23 to 2.24"}, "to_the_nearest_other_copy_Å": "3.38 to 3.66", "mean_bader_charge_e": -0.66, "work_function_eV": 5.03, "largest_move_of_a_slab_atom_Å": 0.13, "the_last_copy's_wavenumbers_cm-1": "107 118 243", "structure_Å": "Cl 0.82 7.77 1.81; Cl -3.17 10.65 1.74; Cl 3.17 10.58 1.81; Cl 7.16 7.70 1.74"}}, {"copies": 6, "per_nm²": 4.4, "each_further_copy_eV": {"rev-vdW-DF2": -1.92, "r²SCAN+rVV10": -2.06, "optB88-vdW": -1.93, "RPBE": -1.5, "range": "0.56 eV, 30% of their mean size (0.14 eV without RPBE)", "signs": "agree"}, "mean_of_all_copies_eV": {"rev-vdW-DF2": -1.94, "r²SCAN+rVV10": -2.07, "optB88-vdW": -1.96, "RPBE": -1.55}, "in_rev-vdW-DF2": {"copies_by_their_bonds": {"Cl to 1 Mo and 1 Si": 6}, "bonds_to_the_slab_Å": {"Cl–Mo": "2.60 to 2.67", "Cl–Si": "2.23 to 2.25"}, "to_the_nearest_other_copy_Å": "3.34 to 3.68", "mean_bader_charge_e": -0.65, "work_function_eV": 5.11, "largest_move_of_a_slab_atom_Å": 0.14, "the_last_copy's_wavenumbers_cm-1": "116 123 245", "structure_Å": "Cl 0.82 7.75 1.81; Cl 8.82 2.17 1.73; Cl 4.82 4.93 1.80; Cl -3.17 10.65 1.75; Cl 3.21 10.53 1.74; Cl 7.19 7.73 1.73"}}, {"copies": 8, "per_nm²": 5.9, "each_further_copy_eV": {"rev-vdW-DF2": -2.0, "r²SCAN+rVV10": -2.16, "optB88-vdW": -2.04, "RPBE": -1.55, "range": "0.61 eV, 31% of their mean size (0.16 eV without RPBE)", "signs": "agree"}, "mean_of_all_copies_eV": {"rev-vdW-DF2": -1.95, "r²SCAN+rVV10": -2.09, "optB88-vdW": -1.98, "RPBE": -1.55}, "in_rev-vdW-DF2": {"copies_by_their_bonds": {"Cl to 1 Mo and 1 Si": 7, "Cl to 1 Mo": 1}, "bonds_to_the_slab_Å": {"Cl–Mo": "2.38 to 2.72", "Cl–Si": "2.18 to 2.24"}, "to_the_nearest_other_copy_Å": "3.30 to 3.79", "mean_bader_charge_e": -0.63, "work_function_eV": 5.25, "largest_move_of_a_slab_atom_Å": 0.27, "the_last_copy_is_bonded": "Cl to 1 Mo", "the_last_copy's_wavenumbers_cm-1": "85 112 276", "structure_Å": "Cl 4.85 4.91 1.73; Cl -0.85 4.87 1.73; Cl 10.92 0.57 1.75; Cl 0.80 7.81 1.73; Cl 3.23 10.55 1.70; Cl 3.17 2.05 1.72; Cl 7.18 7.81 1.80; Cl 7.67 2.52 1.96"}}, {"copies": 10, "per_nm²": 7.4, "each_further_copy_eV": {"rev-vdW-DF2": -1.78, "r²SCAN+rVV10": -1.93, "optB88-vdW": -1.84, "RPBE": -1.36, "range": "0.57 eV, 33% of their mean size (0.15 eV without RPBE)", "signs": "agree"}, "mean_of_all_copies_eV": {"rev-vdW-DF2": -1.92, "r²SCAN+rVV10": -2.06, "optB88-vdW": -1.95, "RPBE": -1.51}, "in_rev-vdW-DF2": {"copies_by_their_bonds": {"Cl to 1 Mo and 1 Si": 6, "Cl to 1 Mo": 2, "Cl to 1 Si": 2}, "bonds_to_the_slab_Å": {"Cl–Mo": "2.36 to 2.72", "Cl–Si": "2.11 to 2.20"}, "to_the_nearest_other_copy_Å": "3.28 to 3.77", "mean_bader_charge_e": -0.63, "work_function_eV": 5.65, "largest_move_of_a_slab_atom_Å": 0.3, "the_last_copy_is_bonded": "Cl to 1 Mo", "the_last_copy's_wavenumbers_cm-1": "95 113 286", "structure_Å": "Cl 3.82 5.29 1.91; Cl 3.12 10.71 1.78; Cl 7.16 7.70 1.70; Cl 0.96 3.72 1.67; Cl -3.17 10.66 1.70; Cl 0.88 7.64 1.78; Cl 7.03 3.34 1.67; Cl 10.16 1.67 2.25; Cl -2.17 5.39 2.25; Cl 4.16 1.76 1.91"}}, {"copies": 12, "per_nm²": 8.9, "each_further_copy_eV": {"rev-vdW-DF2": -1.37, "r²SCAN+rVV10": -1.47, "optB88-vdW": -1.4, "RPBE": -0.78, "range": "0.69 eV, 55% of their mean size (0.10 eV without RPBE)", "signs": "agree"}, "mean_of_all_copies_eV": {"rev-vdW-DF2": -1.83, "r²SCAN+rVV10": -1.96, "optB88-vdW": -1.86, "RPBE": -1.39}, "in_rev-vdW-DF2": {"copies_by_their_bonds": {"Cl to 1 Mo": 4, "Cl to 1 Si": 4, "Cl to 1 Mo and 1 Si": 4}, "bonds_to_the_slab_Å": {"Cl–Mo": "2.34 to 2.69", "Cl–Si": "2.08 to 2.15"}, "to_the_nearest_other_copy_Å": "3.25 to 3.29", "mean_bader_charge_e": -0.6, "work_function_eV": 5.84, "largest_move_of_a_slab_atom_Å": 0.26, "the_last_copy_is_bonded": "Cl to 1 Si", "the_last_copy's_wavenumbers_cm-1": "111 131 321", "structure_Å": "Cl 0.58 4.70 1.85; Cl 10.59 1.74 2.14; Cl -3.11 10.57 1.67; Cl 7.40 2.36 1.85; Cl -0.58 8.00 1.85; Cl 3.12 2.14 1.67; Cl 4.57 10.35 1.85; Cl 7.11 7.79 1.67; Cl 5.39 -0.33 2.14; Cl 9.38 5.31 2.14; Cl 4.88 4.92 1.67; Cl 2.60 7.39 2.14"}}, {"copies": 14, "per_nm²": 10.3, "mean_of_all_copies_eV": {"rev-vdW-DF2": -1.67, "r²SCAN+rVV10": -1.81, "optB88-vdW": -1.69, "RPBE": -1.18}, "in_rev-vdW-DF2": {"copies_by_their_bonds": {"Cl to 1 Si": 6, "Cl to 2 Mo and 1 Si": 4, "Cl to 1 Mo": 2, "Cl to 1 Mo and 1 Si": 2}, "bonds_to_the_slab_Å": {"Cl–Mo": "2.33 to 2.73", "Cl–Si": "2.10 to 2.31"}, "to_the_nearest_other_copy_Å": "3.05 to 3.23", "mean_bader_charge_e": -0.64, "work_function_eV": 5.43, "largest_move_of_a_slab_atom_Å": 0.84, "the_last_copy_is_bonded": "Cl to 2 Mo and 1 Si", "the_last_copy's_wavenumbers_cm-1": "169 218 250", "structure_Å": "Cl -4.26 10.77 1.79; Cl 5.07 5.46 1.68; Cl 11.26 2.58 2.19; Cl 2.09 7.51 2.17; Cl 1.91 10.84 2.17; Cl 8.70 4.48 2.18; Cl 8.25 7.59 1.78; Cl 2.92 1.60 1.68; Cl 1.96 4.48 1.42; Cl 5.14 8.83 1.91; Cl 4.74 12.14 1.32; Cl -0.75 6.21 1.32; Cl -1.15 9.53 1.92; Cl 6.03 2.57 1.42"}}, {"copies": 16, "per_nm²": 11.8, "mean_of_all_copies_eV": {"rev-vdW-DF2": -1.51, "r²SCAN+rVV10": -1.63, "optB88-vdW": -1.53, "RPBE": -0.99}, "in_rev-vdW-DF2": {"copies_by_their_bonds": {"Cl to 1 Si": 6, "Cl to 2 Mo and 1 Si": 4, "Cl to 1 Mo and 1 Si": 4, "Cl to 1 Mo": 2}, "bonds_to_the_slab_Å": {"Cl–Mo": "2.32 to 2.64", "Cl–Si": "2.10 to 2.46"}, "to_the_nearest_other_copy_Å": "3.00 to 3.06", "mean_bader_charge_e": -0.62, "work_function_eV": 5.46, "largest_move_of_a_slab_atom_Å": 1.46, "the_last_copy_is_bonded": "Cl to 1 Si", "the_last_copy's_wavenumbers_cm-1": "139 159 313", "structure_Å": "Cl 11.55 1.18 0.89; Cl 4.26 4.85 1.63; Cl -0.26 5.03 1.63; Cl 1.87 10.40 2.10; Cl 7.07 3.53 1.59; Cl 1.74 2.84 2.25; Cl 8.91 6.35 1.59; Cl 7.41 9.31 1.43; Cl 9.81 3.00 2.83; Cl 4.50 1.79 1.75; Cl -0.50 8.10 1.75; Cl 2.26 7.04 2.25; Cl 8.56 0.58 1.43; Cl 6.16 6.89 2.83; Cl 4.42 8.70 0.89; Cl 2.12 -0.51 2.10"}}, {"copies": 18, "per_nm²": 13.3, "mean_of_all_copies_eV": {"rev-vdW-DF2": -1.35, "r²SCAN+rVV10": -1.45, "optB88-vdW": -1.39, "RPBE": -0.84}, "in_rev-vdW-DF2": {"copies_by_their_bonds": {"Cl to 1 Si": 10, "Cl to 2 Mo and 1 Si": 6, "Cl to 1 Mo": 2}, "bonds_to_the_slab_Å": {"Cl–Mo": "2.46 to 2.58", "Cl–Si": "2.07 to 2.37"}, "to_the_nearest_other_copy_Å": "2.97 to 3.18", "mean_bader_charge_e": -0.65, "work_function_eV": 5.62, "largest_move_of_a_slab_atom_Å": 1.76, "the_last_copy_is_bonded": "Cl to 1 Mo", "the_last_copy's_wavenumbers_cm-1": "167 187 238", "structure_Å": "Cl -2.39 9.33 3.20; Cl 5.60 3.68 3.20; Cl 2.32 10.66 2.11; Cl -1.67 5.01 2.11; Cl 1.25 0.10 0.81; Cl 5.24 5.75 0.81; Cl 1.29 2.92 2.10; Cl 5.28 8.57 2.10; Cl 0.34 7.38 2.81; Cl 8.33 1.74 2.81; Cl -0.32 9.68 0.81; Cl 7.67 4.04 0.81; Cl 2.65 7.98 0.57; Cl -1.35 2.33 0.57; Cl 10.84 -0.04 2.81; Cl 2.85 5.61 2.81; Cl 3.91 1.30 1.89; Cl 7.91 6.95 1.89"}}], "denser_layers": "With 20 copies DFT's relaxations left no such layer: one of the slab's atoms left its site (1 start). So the last row is where the search ended, and a real layer may saturate before or after it.", "lower_structures": ["In rev-vdW-DF2, with 18 in the cell, a start in which one of the slab's atoms left its site ended 1.86 eV a cell lower, so that layer is at best metastable."], "whether_the_methods_agree_on_further_copies": {"margin_eV": 0.05, "on_each_member's_sign": {"agree": 6, "disagree": 0}, "on_each_pair's_order": {"agree": 9, "disagree": 0, "too_close_to_tell": 6}}, "doubts": ["Some of these results are doubtful; see the notes after them."], "notes_on_the_results": {"doubts": ["With 14, 16, 18 in the cell, atoms of the slab move by up to 1.8 Å, which the listed structures don't show. So those energies include a lifting of atoms or a rebuilding of the face, which wasn't searched for itself. They can lie several eV a cell above the lowest, so no further copy's energy is listed between such a row and the next."]}, "run_times": ["a search for a fragment's layers with the learned potential PET-MAD (92 atoms): 3,029 s on 16 vCPUs (AMD EPYC).", "anneals by molecular dynamics, and relaxations with a learned potential, and not DFT, 10 runs (73 to 92 atoms): 42 to 111 s each on one shared H100.", "relaxations with a learned potential, and not DFT, 10 runs (73 to 92 atoms): 1 to 4 s each on one shared H100.", "rev-vdW-DF2 relaxation of a slab in our DFT code, 38 runs (72 to 92 atoms): 31 to 574 s each on 16 vCPUs (AMD EPYC).", "rev-vdW-DF2 single point on a slab in our DFT code, with a search for lower electronic states, 11 runs (72 to 90 atoms): 19 to 393 s each on 16 vCPUs (AMD EPYC, Intel Xeon).", "r²SCAN+rVV10 single point on a slab in our DFT code, with a search for lower electronic states, 10 runs (72 to 90 atoms): 95 to 215 s each on 16 vCPUs (AMD EPYC).", "optB88-vdW single point on a slab in our DFT code, with a search for lower electronic states, 10 runs (72 to 90 atoms): 30 to 82 s each on 16 vCPUs (AMD EPYC, Intel Xeon).", "RPBE single point on a slab in our DFT code, with a search for lower electronic states, 10 runs (72 to 90 atoms): 35 to 54 s each on 16 vCPUs (AMD EPYC).", "rev-vdW-DF2 force constants of an adsorbate by finite differences in our DFT code, 9 runs (73 to 90 atoms): 69 to 136 s each on 16 vCPUs (AMD EPYC)."]}